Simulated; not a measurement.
{"what": "The least recoil energy that knocks F off a surface, as in sputtering and in the ion step of plasma atomic layer etching", "surface": "fluorinated monoclinic ZrO₂(-111), with 18.0 F per nm²", "kick": "It's given to the F atom, 50° from the outward normal, towards one azimuth that was drawn at random from those with no atom straight ahead.", "series": "Other records change the material, its ending, the modifier, its coverage, the kicked atoms or the angle.", "method": "Born–Oppenheimer molecular dynamics in plane-wave PAW DFT, with r²SCAN in VASP, a cutoff of 400 eV and no dipole correction. It has Γ alone, Gaussian smearing of 0.08 eV, whose free energy it follows, and the PAW files F, O and Zr_sv.", "search": "The kicked atoms are given one common velocity, and the rest start still, at 0 K. Velocity Verlet moves them on VASP's forces, with no thermostat and a time step that keeps each move under about 0.1 Å. As bonds stretch, the electrons are solved again from spin-polarised starts, and a lower state is taken. A trial near the threshold then goes back to about where that state became the lower. The energy that it still gains is added to the outward motion of the kicked atoms and their ligands. A trial ends once the leading atom has turned back, or has come clear, with whatever it carries, by 2.5 Å more than the covalent radii's sum and at least 4 Å, or by 0.8 Å less once it's over the whole slab and pulled by under 0.2 eV/Å. One that does neither in 1.6 ps or 700 steps, or that nears the slab's next image, counts as not leaving. One that is clear counts as leaving if it has energy to spare. That is its kinetic energy along the normal, less the binding that remains and the numerical drift of the total energy, of which a hot molecule, or one with atoms that weren't kicked, is charged only its rise's share. The binding comes from the slab and the fragment calculated apart, each neutral and as it stands. Kicks are tried until one that takes it off and one that doesn't lie within 6%. That assumes that a stronger kick never does less, which can fail where the atom runs into others or can take them with it. Where that seemed likely, a weaker kick was tried too.", "limits": "This is one site and one direction, and counts only the first flight. What leaves is taken to be neutral, and the electrons stay in their lowest state that was found. Their total spin is free to change, which a real flight may be too quick for, and would then cost more. There are no vibrations, which would spread the threshold, and no spin–orbit coupling, which would lower it for a heavy open-shell atom. It isn't the ion energy at which sputtering begins, since an ion passes on only part of its energy, and that has to be turned outwards.", "check_against_measurements": "Three thresholds in r²SCAN were checked against electron-beam damage. A threshold's largest part is the energy to free an atom, which was checked by 24 elements' cohesive energies, without zero-point or spin–orbit terms. In r²SCAN those are a mean of 0.36 eV (6%) off, and the differences between elements 0.51 eV (25%), of which 94% have the right sign. The three thresholds meet the marks that were set beforehand, and those differences miss theirs, of 20%. Neither check has a surface of this sort, so it's unchecked.", "slab": "Zr₃₆F₄₈O₄₈, over 133 Å². The slab was cut from the bulk crystal, with 3 trilayers, of which the lowest is held. Some of the top layer's O were each exchanged for two F, at places that were sought with the learned potential PET-MAD and ranked in r²SCAN+rVV10. That layer is an oxyfluoride, with about a quarter of the F below the surface. Its back has the same ending, which is held too. A search found a rearranged form of the unmodified surface that r²SCAN+rVV10 puts 1.83 eV a cell lower, which wasn't used. Its lattice is r²SCAN+rVV10's, from our DFT code. Its free atoms were relaxed in r²SCAN in VASP, to a largest force of 0.03 eV/Å.", "threshold_in_r²SCAN": {"eV": 12.4, "between_eV": [12.13, 12.8], "found": "where the spare energy vanishes, by interpolation", "the_F_leaves_just_above_it_as": "F", "ratio_to_the_frozen_removal_energy": 1.88, "note": "After a kick of 12.13 eV, F comes clear, but too slowly along the normal to get away. It then still has 4.9 eV of sideways motion, and wasn't followed further, so it might bounce off, and a kick under this threshold remove it in the end."}, "the_kicked_atoms": {"about": "In r²SCAN, before the kick. Bonds are judged by distance, up to 1.25 times the covalent radii's sum, but none is counted between a compound's cations, and only one for an H on a non-metal. Bader's charges scatter by about 0.1 e between like atoms.", "kicked_mass_Da": 19.0, "depth_of_the_F_under_the_highest_atom_Å": 0.0, "bonds_to_the_rest_Å": {"F–Zr": [1.9]}, "Bader_charges_e": {"the_kicked_F": -0.64, "mean_of_the_atoms_that_hold_it": {"Zr": 2.77}}, "the_slab's_gap_on_these_k_points_eV": 4.7}, "frozen_removal_energy": {"about": "The energy to take the kicked atoms far away with every atom frozen, theirs and the slab's, as single points on the r²SCAN structure. The slab and the free atoms are each neutral, and each the lowest that a few starting spins led to. The other methods start from r²SCAN's electronic states, and only rVV10 has long-range dispersion. Nothing relaxes, so it's more than a desorption energy.", "eV": {"r²SCAN": 6.61, "r²SCAN+rVV10": 6.68, "PBEsol": 6.95, "RPBE": 6.31, "HSE06": 6.37}, "the_methods": "agree that it costs energy", "spread_eV": 0.64, "spread_%_of_r²SCAN's": 9.7, "moments_in_r²SCAN_μB": {"free F": 1, "the slab that is left": 1.0}}, "trials_in_r²SCAN": [{"kick_eV": 11.5, "outcome": "F comes clear, but would fall back", "after_fs": 68, "steps_calculated": 64, "highest_rise_Å": 2.4, "kinetic_energy_along_the_normal_eV": 0.5, "binding_that_remains_eV": 0.74, "spare_eV": -0.31, "gained_by_changes_of_spin_state_eV": 0.03, "drift_of_the_total_energy_%_of_the_kick": 0.5}, {"kick_eV": 12.13, "outcome": "F comes clear, but would fall back", "after_fs": 62, "steps_calculated": 62, "highest_rise_Å": 2.45, "kinetic_energy_along_the_normal_eV": 0.7, "binding_that_remains_eV": 0.75, "spare_eV": -0.1, "gained_by_changes_of_spin_state_eV": 0.03, "drift_of_the_total_energy_%_of_the_kick": 0.4}, {"kick_eV": 12.8, "outcome": "F leaves", "after_fs": 56, "steps_calculated": 57, "highest_rise_Å": 2.43, "kinetic_energy_along_the_normal_eV": 0.92, "binding_that_remains_eV": 0.8, "spare_eV": 0.11, "gained_by_changes_of_spin_state_eV": 0.02, "drift_of_the_total_energy_%_of_the_kick": 0.1}, {"kick_eV": 14.09, "outcome": "F leaves", "after_fs": 48, "steps_calculated": 55, "highest_rise_Å": 2.41, "kinetic_energy_along_the_normal_eV": 1.43, "binding_that_remains_eV": 0.88, "spare_eV": 0.5, "gained_by_changes_of_spin_state_eV": 0.03, "drift_of_the_total_energy_%_of_the_kick": 0.4}, {"kick_eV": 14.86, "outcome": "F leaves", "after_fs": 45, "steps_calculated": 54, "highest_rise_Å": 2.42, "kinetic_energy_along_the_normal_eV": 1.73, "binding_that_remains_eV": 0.9, "spare_eV": 0.73, "gained_by_changes_of_spin_state_eV": 0.03, "drift_of_the_total_energy_%_of_the_kick": 0.6}], "the_slowest_flight_that_left": {"about": "In r²SCAN, after the kick of 12.8 eV. The rise, the kinetic energy and the pull are along the normal, for the centre of mass of the kicked atoms with any ligands that hung on them, less any that have broken away. Their moment is that within the PAW spheres, which hold only part of it.", "columns": ["fs", "rise_Å", "kinetic_energy_eV", "the_cell's_potential_energy_eV", "pull_back_eV_per_Å", "moment_μB"], "rows": [[7.22, 0.5, 4.01, 1.3, 3.84, 0.0], [16.91, 1.04, 2.24, 3.69, 2.48, 0.0], [28.83, 1.53, 1.34, 5.29, 1.26, 0.0], [42.82, 2.01, 1.02, 6.01, 0.37, 0.4]], "hardest_pull_eV_per_Å": 3.84, "at_a_rise_of_Å": 0.5, "as_F_comes_clear": {"angle_from_the_normal_deg": 68, "kinetic_energy_of_its_sideways_motion_eV": 5.4, "kinetic_energy_of_the_slab_eV": 0.3, "largest_move_of_an_atom_of_the_slab_Å": 0.29}}, "least_energy_of_a_particle_that_could_give_the_kick": {"about": "By the kinematics of one elastic head-on collision, from the r²SCAN threshold. They hold only for one direct hit from behind the atom, as by an electron that has crossed a thin foil, and aren't thresholds for a plasma's ions.", "an_ion_eV": {"He": 21.6, "Ne": 12.5, "Ar": 14.2, "Kr": 20.6, "Xe": 28.2}, "an_electron_keV": 98.3}, "tests_of_the_method": {"The frozen removal energy in r²SCAN on a shifted 2×2 mesh": {"eV": 6.61, "difference_eV": 0.0, "difference_%": 0.0}}, "structure": {"about": "In Å, with atoms counted from 0.", "cell": [[11.97, 0.0, 0.0], [-4.981, 11.115, 0.0], [0.0, 0.0, 24.9]], "symbols": ["F", "F", "F", "F", "F", "F", "F", "F", "F", "F", "F", "F", "F", "F", "F", "F", "F", "F", "Zr", "Zr", "Zr", "O", "O", "O", "Zr", "Zr", "Zr", "Zr", "Zr", "Zr", "F", "F", "F", "Zr", "Zr", "Zr", "F", "F", "F", "O", "O", "O", "O", "O", "O", "O", "O", "O", "O", "O", "O", "O", "O", "O", "O", "O", "O", "Zr", "Zr", "Zr", "O", "O", "O", "Zr", "Zr", "Zr", "Zr", "Zr", "Zr", "O", "O", "O", "Zr", "Zr", "Zr", "O", "O", "O", "O", "O", "O", "O", "O", "O", "O", "O", "O", "O", "O", "O", "O", "O", "O", "F", "F", "F", "Zr", "Zr", "Zr", "F", "F", "F", "Zr", "Zr", "Zr", "Zr", "Zr", "Zr", "O", "O", "O", "Zr", "Zr", "Zr", "F", "F", "F", "F", "F", "F", "F", "F", "F", "F", "F", "F", "F", "F", "F", "F", "F", "F"], "positions": [[-1.879, 9.416, 2.0], [3.769, 5.708, 2.004], [9.416, 1.998, 2.005], [0.907, 5.067, 2.582], [7.224, 8.771, 2.582], [6.556, 1.361, 2.582], [2.499, 2.95, 2.812], [8.82, 6.657, 2.812], [3.168, 10.36, 2.813], [-0.054, 2.424, 2.918], [0.618, 9.832, 2.919], [6.268, 6.127, 2.92], [7.983, 3.722, 3.116], [1.662, 0.015, 3.116], [2.332, 7.427, 3.116], [5.018, 4.027, 3.456], [-0.633, 7.733, 3.457], [10.669, 0.321, 3.457], [-1.568, 9.925, 3.79], [9.733, 2.516, 3.792], [4.082, 6.22, 3.792], [-1.375, 4.358, 3.854], [4.276, 0.652, 3.855], [4.945, 8.062, 3.856], [0.73, 3.923, 4.081], [7.05, 7.628, 4.082], [6.382, 0.217, 4.083], [3.832, 2.529, 4.253], [-1.818, 6.235, 4.253], [4.502, 9.94, 4.254], [2.77, 4.612, 4.528], [-2.88, 8.319, 4.529], [8.421, 0.907, 4.529], [1.165, 7.793, 4.724], [6.815, 4.087, 4.724], [0.496, 0.382, 4.725], [1.828, 2.098, 4.913], [8.149, 5.802, 4.914], [2.499, 9.507, 4.915], [0.273, 5.912, 4.964], [5.924, 2.207, 4.965], [6.593, 9.616, 4.966], [-0.662, 2.122, 5.224], [0.008, 9.532, 5.225], [5.658, 5.827, 5.225], [8.57, 3.279, 5.473], [2.92, 6.984, 5.473], [-2.73, 10.69, 5.473], [4.519, 10.374, 6.207], [-1.801, 6.669, 6.206], [3.85, 2.964, 6.206], [1.004, 3.945, 6.524], [7.324, 7.65, 6.524], [6.655, 0.24, 6.524], [0.896, 7.701, 6.846], [6.547, 3.996, 6.846], [0.227, 0.291, 6.847], [5.557, 2.023, 7.133], [6.227, 9.432, 7.133], [-0.093, 5.728, 7.133], [4.92, 7.872, 7.328], [4.251, 0.462, 7.329], [-1.4, 4.168, 7.329], [0.384, 9.773, 7.35], [6.034, 6.068, 7.351], [-0.286, 2.363, 7.35], [8.606, 3.54, 7.556], [-2.695, 10.95, 7.556], [2.955, 7.245, 7.556], [-1.582, 9.147, 7.569], [9.718, 1.737, 7.569], [4.068, 5.441, 7.569], [8.419, 0.177, 7.763], [2.768, 3.882, 7.762], [-2.882, 7.587, 7.763], [2.446, 9.319, 8.055], [1.777, 1.909, 8.055], [8.097, 5.614, 8.056], [-3.982, 9.368, 8.378], [7.319, 1.958, 8.378], [1.668, 5.663, 8.378], [5.148, 10.347, 8.698], [4.479, 2.937, 8.697], [-1.171, 6.642, 8.697], [0.408, 10.025, 9.425], [-0.262, 2.615, 9.424], [6.058, 6.32, 9.425], [8.979, 3.786, 9.684], [2.659, 0.082, 9.684], [3.328, 7.491, 9.684], [3.072, 11.108, 9.926], [-3.247, 7.403, 9.927], [2.403, 3.698, 9.926], [0.18, 0.096, 9.996], [6.499, 3.802, 9.995], [0.849, 7.506, 9.995], [2.176, 9.232, 10.165], [7.826, 5.527, 10.166], [1.506, 1.822, 10.165], [6.226, 8.677, 10.385], [5.556, 1.267, 10.384], [-0.094, 4.973, 10.384], [5.165, 10.779, 10.645], [4.495, 3.368, 10.644], [-1.155, 7.074, 10.645], [-3.704, 9.382, 10.835], [7.596, 1.972, 10.834], [1.946, 5.677, 10.833], [9.704, 1.542, 11.049], [-1.597, 8.952, 11.049], [4.053, 5.247, 11.049], [-1.418, 3.389, 11.143], [4.901, 7.094, 11.144], [-0.749, 10.799, 11.144], [3.975, 9.285, 11.451], [3.305, 1.876, 11.451], [-2.345, 5.581, 11.451], [0.336, 2.183, 11.783], [1.005, 9.593, 11.784], [6.655, 5.888, 11.784], [8.402, 3.463, 12.008], [-2.899, 10.873, 12.009], [2.751, 7.168, 12.008], [6.517, 10.335, 12.082], [5.847, 2.925, 12.082], [0.198, 6.63, 12.082], [8.123, 8.218, 12.334], [7.452, 0.808, 12.333], [1.802, 4.513, 12.332], [5.228, 7.605, 12.941], [-1.091, 3.901, 12.94], [4.559, 0.197, 12.94]], "held_atoms": [0, 1, 2, 3, 4, 5, 6, 7, 8, 9, 10, 11, 12, 13, 14, 15, 16, 17, 18, 19, 20, 21, 22, 23, 24, 25, 26, 27, 28, 29, 30, 31, 32, 33, 34, 35, 36, 37, 38, 39, 40, 41, 42, 43, 44, 45, 46, 47], "kicked_atoms": [129], "direction_of_the_kick": [-0.467, -0.607, 0.643], "moves_of_over_0.2_Å_by_the_end_of_the_trial_at_12.8_eV": {"F 114": [0.14, -0.09, 0.16], "F 119": [-0.08, 0.23, 0.17], "F 129": [-2.62, -3.63, 2.43]}}, "run_times": ["r²SCAN relaxation in VASP (132 atoms): 714 s on 32 vCPUs (Intel Xeon).", "single point in VASP (r²SCAN), 9 runs (131 to 132 atoms): 193 to 9,950 s each on 32 vCPUs (AMD EPYC, Intel Xeon).", "single points of a free atom or molecule in VASP, in several spin states (r²SCAN) (1 atoms): 45 s on 16 vCPUs (AMD EPYC).", "a leg of a r²SCAN trajectory in VASP, 21 runs (132 atoms): 3,409 to 8,478 s each on 32 vCPUs (AMD EPYC, Intel Xeon).", "single points in VASP (r²SCAN, r²SCAN+rVV10, PBEsol, RPBE), 2 runs (131 to 132 atoms): 331 to 1,698 s each on 32 vCPUs (AMD EPYC, Intel Xeon).", "single points of a free atom or molecule in VASP, in several spin states (r²SCAN, r²SCAN+rVV10, PBEsol, RPBE) (1 atoms): 59 s on 16 vCPUs (AMD EPYC).", "r²SCAN single point in VASP, with Bader's charges by critic2 (132 atoms): 221 s on 32 vCPUs (Intel Xeon).", "single points in VASP (r²SCAN, HSE06), 2 runs (131 to 132 atoms): 1,382 to 3,944 s each on 32 vCPUs (Intel Xeon).", "single points of a free atom or molecule in VASP, in several spin states (r²SCAN, HSE06) (1 atoms): 47 s on 16 vCPUs (AMD EPYC)."]}